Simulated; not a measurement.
{"formula": "La2Pd4Pt2Ge", "space_group": "I4/mmm", "property": "orbital make-up of the electronic states", "method": {"name": "r²SCAN, with Löwdin's projections of the states", "program": "our DFT code", "known_error": "In our tests on 61 crystals, our DFT code and VASP agreed within 0.05 eV on a centre and 1 point on a share nine times in ten, but another choice of orbitals often changes a share by 10 to 60% of itself, and typically moves a centre by 0.1 eV, or by 0.3 for an early metal's d and 0.7 for a metal's p."}, "notes": ["Our DFT code projects the states on free atoms' orbitals, made orthogonal by Löwdin's method, and our own script averages over energy, so counts and shares are approximate.", "A shell's centre is the mean energy of the middle 80% of its filled states, over all its element's atoms, and its marks are the means around their 10% and 90% points. Its count includes its share of the bonds, so a formally empty shell has one too.", "Energies are from the Fermi level, and states are counted down to −12 eV, or −17 for La 5d, Ge 4s and Ge 4p. A shell may have gaps between its marks, so its centre is a mean and needn't be a level. Weight in a distant band can pull a mark far out, and the centre too.", "Densities of states are of both spins, and are converged to about 5%, except beside narrow peaks and in dips. Those at the Fermi level are averaged over about 0.1 eV, so beside a steep edge they take in its tail.", "The rest of the states lies in shells that aren't named, such as most elements' outer s, or in no orbital, as between the atoms. Most metals' empty p shells aren't projected on, so their neighbours' counts and shares take in part of that weight.", "The d shell of La is wide enough to take in part of the neighbours' states, so its weight in the filled states and at the Fermi level can be too high.", "The f shell of La is empty in the free atom, so its count is mixed in from other states, and its weight in the filled states and at the Fermi level depends much on the projection.", "These states are calculated without spin–orbit coupling, which would split Pt 5d."], "values": {"filled_shells": {"La 5d": {"electrons_per_atom": 1.9, "centre_eV": -3.4, "lower_mark_eV": -5.4, "upper_mark_eV": -1.1}, "La 4f": {"electrons_per_atom": 0.2, "centre_eV": -2.77, "lower_mark_eV": -4.5, "upper_mark_eV": -0.5}, "Pd 4d": {"electrons_per_atom": 9.3, "centre_eV": -3.24, "lower_mark_eV": -4.8, "upper_mark_eV": -1.7}, "Pt 5d": {"electrons_per_atom": 9.0, "centre_eV": -3.43, "lower_mark_eV": -5.0, "upper_mark_eV": -1.7}, "Ge 4s": {"electrons_per_atom": 1.3, "centre_eV": -10.02, "lower_mark_eV": -10.4, "upper_mark_eV": -5.9}, "Ge 4p": {"electrons_per_atom": 3.0, "centre_eV": -3.83, "lower_mark_eV": -6.1, "upper_mark_eV": -0.5}}, "states_at_the_fermi_level_per_eV_per_atom": 0.34, "mean_states_per_eV_per_atom_in_ranges_from_the_fermi_level": {"−1.5 to 0 eV": 0.39, "−0.3 to 0 eV": 0.5, "0 to 0.3 eV": 0.25, "0 to 1.5 eV": 0.55}, "shares_at_the_fermi_level_percent": {"Pd 4d": 26, "Pt 5d": 17, "Ge 4p": 17, "La 5d": 14, "La 4f": 3, "the rest": 23}, "states_at_the_fermi_level_per_eV_per_atom_of_its_element": {"La 5d": 0.21, "La 4f": 0.047, "Pd 4d": 0.2, "Pt 5d": 0.26, "Ge 4s": 0.007, "Ge 4p": 0.52}}, "structure": {"cell": {"a": 6.255, "c": 8.89}, "sites": [["La", "4d", 0, 0.5, 0.25], ["Pd", "8h", 0.2781, 0.2781, 0], ["Pt", "4e", 0, 0, 0.2723], ["Ge", "2a", 0, 0, 0]], "relaxed_in": "r²SCAN", "starting_structure": "a calculated one from the Alexandria database"}, "ground_state": {"method": "r²SCAN", "program": "our DFT code", "energy_above_hull_meV_per_atom": 38, "magnetic_order": "none"}, "notes_on_the_results": {"notes": ["Within 1.5 eV of the Fermi level the density of states, per eV and atom and averaged over about 0.1 eV, is highest (1.27) at the lower end of that range. Within 1.5 eV of the Fermi level it is lowest (0.15) at −0.75 eV."]}, "run_times": {"this_property": ["Our DFT code, r²SCAN single point with density of states (9 atoms, 8×8×8 k-mesh, 15×15×15 k-mesh for the density of states): 22 s on 16 vCPUs (AMD EPYC)."]}}